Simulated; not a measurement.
{"material": "PdSi on InAs(110)", "family": "semiconductors under one contact", "design": {"semiconductor": "InAs", "face": "(110)", "contact": "PdSi"}, "name": "PdSi on InAs(110)", "semiconductor": "InAs", "semiconductor_face": "(110)", "contact": "PdSi", "contact_structure": "MnP type", "contact_space_group": "Pnma", "spin": "none, so any magnetic order is left out", "terminating_element": null, "segregated_element": null, "method": "Periodic cells of alternating semiconductor and contact, each with two interfaces and its own orientation of the contact, which takes the strain. The learned potential PET-MAD chose each cell's endings and arrangement. Our DFT code then relaxed all but the semiconductor's middle in r²SCAN (PAW, 480 eV). A barrier joins r²SCAN's Fermi level to the bulk's HSE06 band edges through the electrostatic potential in that middle, with spin–orbit coupling in the valence edge. It and the interface energy are means of the cell's two interfaces. The interface energy is against the bulk semiconductor and the strained contact, whose strain energy is the learned potential's, at the chemical potentials given, which are in the middle of any range that is left free, and against the pure element for any added atoms. That with no reservoir has each cell at the potentials that favour it least, of those that the two crystals allow. A relaxation has settled once its forces are under 0.12 eV/Å and the next step promises under 0.03 eV, or once they are under 0.35 eV/Å and two steps have gained under 0.03 eV.", "check_against_measurements": {"summary": "The calculated electron barriers were compared with 84 published values, for cleanly laid metals and a few silicides on 16 semiconductors, and their difference between two semiconductors under one contact was 0.42 eV off (root mean square), or 0.38 eV without two partly finished cases. Diamond, SiC, GaN and ZnO were then set aside, as their barriers had been 0.6 to 1.2 eV off in separate checks of changing the contact, and on the other eleven it was 0.30 eV off, against 0.58 eV for predicting none, with barriers that were 0.16 eV too low on average, and nearly 0.4 eV on ZnS, ZnTe and CdTe. The difference between two contacts on one III–V crystal was worse than predicting none, and so was that between two nitrides or other such compounds on Si or Ge. On Ge, counting a later comparison, six of the seven contacts that were calculated under 0.35 eV measure 0.49 to 0.60. The ordered alloys, InAs, GaSb, AlSb, AlP, BP, BAs, BeTe, CdSe, the polar faces of CdS, compound contacts on any of these but Si and Ge, hole barriers, interface energies and the effect of changing the face are unchecked.", "properties": {"electron barrier": {"bar": "missed, with an error in a change of 0.42 eV, against a bar of 0.40 and 1.50 for predicting no change, once two partly finished cases are counted", "least_change_taken_as_resolved": "0.45 eV"}}, "failed": {"a barrier's change between two contacts on one III–V crystal": "an error in a change of 0.22 eV, against a bar of 0.40 and 0.17 for predicting no change", "a barrier's change between two nitrides or other such compounds on Si or Ge": "an error in a change of 0.36 eV, against a bar of 0.40 and 0.26 for predicting no change"}}, "notes": ["arsenic's chemical potential is against its layers as r²SCAN relaxed them, which lie much further apart than in grey arsenic", "every interface is clean and at 0 K; the search lets the outer 3 to 4 Å of each crystal mix, which for a reactive metal can take up most or all of the contact, as that may be only 11 Å thick", "the search is short and can miss the lowest arrangement, and the barriers have no image lowering or band bending", "the k-mesh is shifted to leave out the zone's centre, so states at a band's very edge aren't sampled; a negative barrier means that the Fermi level lies in the band, and its size is rough", "VASP supplied the band edges' small steps from the k-mesh to the true extrema, and the spin–orbit shift"], "caution": "Some of these results are doubtful; see the notes after them.", "electron_barrier_eV": -0.46, "hole_barrier_eV": 0.71, "hse06_band_gap_eV": 0.25, "interface_energy_J_per_m2": 0.68, "interface_energy_with_no_reservoir_J_per_m2": 1.04, "values_are": "means over the cells", "cells_without_a_result": 0, "barrier_standard_error_eV": 0.09, "barrier_standard_error_is": "from these cells' scatter", "chemical_potentials_against_the_elements_eV": {"In": -0.39, "As": -0.39, "Pd": -0.51, "Si": -0.51}, "cells": [{"contact_face": "(100)", "contact_strains_percent": [0.1, -0.4], "area_angstrom2": 105.5, "formula": "As48In48Pd62Si50", "electron_barrier_eV": -0.6, "hole_barrier_eV": 0.85, "interface_energy_J_per_m2": 0.69, "k_mesh": [4, 2, 1], "largest_force_eV_per_angstrom": 0.06, "relaxation_settled": true, "thickest_mixed_layer_angstrom": 0.0, "contact_atoms": 112, "contact_atoms_over_3.6_angstrom_from_the_semiconductors": 80, "structure_from_the_learned_potential": {"lattice_angstrom": [[0.0, 6.108, 0.0], [-17.276, 0.0, 0.0], [-6.485, 0.004, 41.528]], "species": ["Pd", "Pd", "Pd", "Pd", "Pd", "Pd", "Pd", "Pd", "Pd", "Pd", "Si", "Si", "Si", "Si", "Si", "Si", "Si", "Si", "Si", "Si", "Pd", "Pd", "Pd", "Pd", "Pd", "Pd", "Pd", "Pd", "Pd", "Pd", "Pd", "In", "As", "In", "As", "In", "In", "As", "As", "In", "As", "In", "As", "As", "As", "In", "In", "As", "As", "In", "As", "In", "In", "As", "In", "In", "As", "In", "As", "In", "As", "In", "As", "In", "As", "In", "As", "In", "As", "In", "As", "In", "As", "In", "As", "In", "As", "In", "As", "In", "As", "In", "As", "In", "As", "In", "As", "In", "As", "In", "As", "In", "As", "In", "As", "In", "As", "In", "As", "In", "As", "In", "As", "In", "As", "In", "In", "As", "In", "As", "As", "In", "In", "As", "As", "As", "In", "As", "In", "As", "In", "As", "As", "In", "In", "As", "In", "Pd", "Pd", "Pd", "Pd", "Pd", "Pd", "Pd", "Pd", "Pd", "Pd", "Pd", "Si", "Si", "Si", "Si", "Si", "Si", "Si", "Si", "Si", "Si", "Pd", "Pd", "Pd", "Pd", "Pd", "Pd", "Pd", "Pd", "Pd", "Pd", "Si", "Si", "Si", "Si", "Si", "Si", "Si", "Si", "Si", "Si", "Pd", "Pd", "Pd", "Pd", "Pd", "Pd", "Pd", "Pd", "Pd", "Pd", "Si", "Si", "Si", "Si", "Si", "Si", "Si", "Si", "Si", "Si", "Pd", "Pd", "Pd", "Pd", "Pd", "Pd", "Pd", "Pd", "Pd", "Pd", "Si", "Si", "Si", "Si", "Si", "Si", "Si", "Si", "Si", "Si"], "cartesian_positions_angstrom": [[-13.522, 0.111, -16.646], [-3.133, 0.109, -16.634], [-6.626, 0.093, -16.626], [-17.005, 0.111, -16.609], [-10.069, 0.084, -16.59], [-8.357, 3.859, -16.561], [-15.262, 3.912, -16.572], [-4.874, 3.896, -16.557], [-11.775, 3.886, -16.551], [-1.42, 3.896, -16.548], [-15.27, 1.601, -15.63], [-4.866, 1.604, -15.612], [-11.824, 1.591, -15.585], [-1.405, 1.612, -15.58], [-8.352, 1.496, -15.51], [-6.633, 4.618, -14.735], [-13.543, 4.66, -14.713], [-3.152, 4.657, -14.674], [-16.961, 4.66, -14.676], [-10.009, 4.573, -14.644], [-3.15, 0.932, -14.035], [-13.574, 0.885, -14.018], [-6.5, 0.788, -13.995], [-16.934, 0.983, -13.966], [-10.192, 0.804, -13.953], [-8.222, 3.144, -13.815], [-15.217, 3.217, -13.828], [-11.853, 3.248, -13.799], [-4.929, 3.305, -13.765], [-1.42, 3.268, -13.765], [-9.961, 4.581, -12.199], [-4.417, 5.646, -12.104], [-15.123, 1.272, -12.076], [-12.438, 5.751, -11.986], [-1.861, 1.423, -11.983], [-0.191, 5.362, -11.981], [-8.327, 0.589, -11.849], [-10.65, 2.086, -11.843], [-5.929, 1.861, -11.819], [-15.067, 2.905, -9.905], [-8.627, 4.765, -9.832], [-2.191, 2.904, -9.739], [-4.254, 4.573, -9.711], [-13.024, 4.605, -9.682], [-17.256, 4.365, -9.63], [-6.506, 3.206, -9.578], [-10.805, 3.255, -9.43], [-15.127, 1.552, -7.614], [-6.465, 1.53, -7.562], [-17.241, 6.08, -7.564], [-2.136, 1.476, -7.545], [-4.29, 6.115, -7.54], [-8.622, 0.028, -7.528], [-10.801, 1.489, -7.522], [-13.022, 0.026, -7.512], [-10.797, 3.054, -5.399], [-12.957, 4.581, -5.399], [-6.478, 3.054, -5.399], [-8.638, 4.581, -5.399], [-2.16, 3.054, -5.399], [-4.319, 4.581, -5.399], [-15.116, 3.054, -5.399], [0.0, 4.581, -5.399], [-8.638, 0.0, -3.239], [-10.797, 1.527, -3.239], [-4.319, 0.0, -3.239], [-6.478, 1.527, -3.239], [0.0, 0.0, -3.239], [-2.16, 1.527, -3.239], [-12.957, 0.0, -3.239], [-15.116, 1.527, -3.239], [-6.478, 3.054, -1.08], [-8.638, 4.581, -1.08], [-2.16, 3.054, -1.08], [-4.319, 4.581, -1.08], [-15.116, 3.054, -1.08], [0.0, 4.581, -1.08], [-10.797, 3.054, -1.08], [-12.957, 4.581, -1.08], [-4.319, 0.0, 1.08], [-6.478, 1.527, 1.08], [0.0, 0.0, 1.08], [-2.16, 1.527, 1.08], [-12.957, 0.0, 1.08], [-15.116, 1.527, 1.08], [-8.638, 0.0, 1.08], [-10.797, 1.527, 1.08], [-2.16, 3.054, 3.239], [-4.319, 4.581, 3.239], [-15.116, 3.054, 3.239], [0.0, 4.581, 3.239], [-10.797, 3.054, 3.239], [-12.957, 4.581, 3.239], [-6.478, 3.054, 3.239], [-8.638, 4.581, 3.239], [0.0, 0.0, 5.399], [-2.16, 1.527, 5.399], [-12.957, 0.0, 5.399], [-15.116, 1.527, 5.399], [-8.638, 0.0, 5.399], [-10.797, 1.527, 5.399], [-4.319, 0.0, 5.399], [-6.478, 1.527, 5.399], [-10.872, 3.086, 7.508], [-8.649, 4.545, 7.525], [-6.471, 3.081, 7.529], [-2.135, 3.067, 7.535], [-17.258, 4.538, 7.549], [-15.086, 3.034, 7.56], [-4.313, 4.583, 7.563], [-12.974, 4.613, 7.617], [-8.656, 0.209, 9.424], [-4.35, 0.159, 9.568], [-15.102, 1.317, 9.626], [-10.878, 1.551, 9.675], [-2.101, 1.528, 9.71], [-0.036, 5.968, 9.739], [-6.475, 1.707, 9.833], [-12.919, 5.961, 9.912], [-3.786, 4.926, 11.813], [-6.185, 3.665, 11.827], [-8.517, 5.142, 11.834], [-16.99, 4.483, 11.976], [-10.28, 2.705, 11.971], [-15.315, 2.318, 11.974], [-12.972, 4.326, 12.074], [-2.264, 2.607, 12.102], [-7.803, 1.534, 12.191], [-2.777, 0.26, 13.761], [-16.546, 0.227, 13.759], [-9.692, 0.206, 13.796], [-13.066, 0.174, 13.819], [-6.065, 0.103, 13.815], [-8.024, 3.875, 13.949], [-14.787, 4.053, 13.955], [-4.354, 3.857, 13.989], [-11.41, 3.955, 14.005], [-0.992, 3.999, 14.029], [-7.849, 1.535, 14.639], [-14.808, 1.618, 14.665], [-1.001, 1.616, 14.667], [-11.387, 1.618, 14.699], [-4.477, 1.579, 14.731], [-6.199, 4.56, 15.511], [-16.526, 4.676, 15.579], [-9.668, 4.652, 15.581], [-2.714, 4.665, 15.605], [-13.116, 4.661, 15.617], [-16.543, 0.853, 16.54], [-9.625, 0.842, 16.544], [-2.721, 0.852, 16.55], [-13.11, 0.867, 16.562], [-6.203, 0.815, 16.558], [-7.918, 3.146, 16.584], [-14.848, 3.174, 16.599], [-4.472, 3.156, 16.62], [-0.982, 3.172, 16.627], [-11.372, 3.173, 16.635], [-7.919, 5.488, 17.525], [-11.369, 5.534, 17.549], [-14.828, 5.525, 17.554], [-0.992, 5.522, 17.548], [-4.458, 5.508, 17.532], [-6.192, 2.441, 18.374], [-9.642, 2.446, 18.378], [-13.102, 2.46, 18.39], [-16.553, 2.452, 18.389], [-2.726, 2.452, 18.382], [-6.187, 0.118, 19.35], [-9.64, 0.122, 19.351], [-13.099, 0.126, 19.358], [-16.551, 0.126, 19.36], [-2.734, 0.124, 19.354], [-7.916, 3.905, 19.361], [-11.369, 3.913, 19.376], [-14.826, 3.914, 19.374], [-1.003, 3.913, 19.378], [-4.459, 3.907, 19.368], [-7.914, 1.581, 20.329], [-11.369, 1.583, 20.336], [-14.825, 1.584, 20.338], [-1.005, 1.582, 20.337], [-4.461, 1.581, 20.33], [-6.189, 4.634, 21.184], [-9.646, 4.632, 21.186], [-13.101, 4.632, 21.192], [-16.552, 4.631, 21.194], [-2.731, 4.633, 21.187], [-6.189, 0.858, 22.144], [-9.643, 0.857, 22.143], [-13.098, 0.85, 22.153], [-16.553, 0.848, 22.16], [-2.731, 0.857, 22.143], [-7.917, 3.178, 22.162], [-11.375, 3.176, 22.169], [-14.826, 3.17, 22.172], [-1.003, 3.174, 22.171], [-4.463, 3.178, 22.163], [-7.917, 5.502, 23.134], [-11.366, 5.502, 23.143], [-14.831, 5.491, 23.152], [-1.003, 5.497, 23.144], [-4.465, 5.511, 23.131], [-6.191, 2.468, 23.967], [-9.63, 2.464, 23.975], [-13.097, 2.45, 23.993], [-16.556, 2.429, 23.998], [-2.729, 2.477, 23.972]]}, "structure_relaxed_in_r2scan": {"lattice_angstrom": [[0.0, 6.108, 0.0], [-17.276, 0.0, 0.0], [-6.505, 0.021, 41.533]], "species": ["Pd", "Pd", "Pd", "Pd", "Pd", "Pd", "Pd", "Pd", "Pd", "Pd", "Si", "Si", "Si", "Si", "Si", "Si", "Si", "Si", "Si", "Si", "Pd", "Pd", "Pd", "Pd", "Pd", "Pd", "Pd", "Pd", "Pd", "Pd", "Pd", "In", "As", "In", "As", "In", "In", "As", "As", "In", "As", "In", "As", "As", "As", "In", "In", "As", "As", "In", "As", "In", "In", "As", "In", "In", "As", "In", "As", "In", "As", "In", "As", "In", "As", "In", "As", "In", "As", "In", "As", "In", "As", "In", "As", "In", "As", "In", "As", "In", "As", "In", "As", "In", "As", "In", "As", "In", "As", "In", "As", "In", "As", "In", "As", "In", "As", "In", "As", "In", "As", "In", "As", "In", "As", "In", "In", "As", "In", "As", "As", "In", "In", "As", "As", "As", "In", "As", "In", "As", "In", "As", "As", "In", "In", "As", "In", "Pd", "Pd", "Pd", "Pd", "Pd", "Pd", "Pd", "Pd", "Pd", "Pd", "Pd", "Si", "Si", "Si", "Si", "Si", "Si", "Si", "Si", "Si", "Si", "Pd", "Pd", "Pd", "Pd", "Pd", "Pd", "Pd", "Pd", "Pd", "Pd", "Si", "Si", "Si", "Si", "Si", "Si", "Si", "Si", "Si", "Si", "Pd", "Pd", "Pd", "Pd", "Pd", "Pd", "Pd", "Pd", "Pd", "Pd", "Si", "Si", "Si", "Si", "Si", "Si", "Si", "Si", "Si", "Si", "Pd", "Pd", "Pd", "Pd", "Pd", "Pd", "Pd", "Pd", "Pd", "Pd", "Si", "Si", "Si", "Si", "Si", "Si", "Si", "Si", "Si", "Si"], "cartesian_positions_angstrom": [[-13.489, 0.104, -16.648], [-3.109, 0.085, -16.604], [-6.618, 0.05, -16.596], [-16.968, 0.097, -16.62], [-10.041, 0.044, -16.601], [-8.327, 3.786, -16.551], [-15.212, 3.879, -16.587], [-4.859, 3.845, -16.52], [-11.768, 3.849, -16.548], [-1.396, 3.842, -16.538], [-15.234, 1.573, -15.627], [-4.862, 1.55, -15.592], [-11.775, 1.569, -15.592], [-1.374, 1.556, -15.548], [-8.355, 1.419, -15.488], [-6.627, 4.593, -14.675], [-13.519, 4.655, -14.692], [-3.107, 4.63, -14.63], [-16.903, 4.66, -14.671], [-9.963, 4.557, -14.65], [-3.142, 0.894, -14.002], [-13.522, 0.887, -14.013], [-6.491, 0.756, -13.942], [-16.87, 0.922, -13.965], [-10.222, 0.742, -13.934], [-8.209, 3.088, -13.832], [-15.204, 3.197, -13.845], [-11.803, 3.241, -13.808], [-4.912, 3.258, -13.77], [-1.355, 3.247, -13.777], [-9.88, 4.561, -12.224], [-4.55, 5.536, -12.186], [-15.114, 1.285, -12.105], [-12.311, 5.729, -12.04], [-1.915, 1.522, -11.954], [-0.474, 5.33, -12.044], [-8.314, 0.599, -11.842], [-10.562, 2.114, -11.835], [-5.884, 1.865, -11.8], [-15.104, 2.928, -9.975], [-8.653, 4.776, -9.814], [-2.251, 2.909, -9.715], [-4.313, 4.593, -9.716], [-13.06, 4.653, -9.719], [-17.312, 4.392, -9.658], [-6.558, 3.196, -9.595], [-10.856, 3.28, -9.455], [-15.157, 1.587, -7.624], [-6.49, 1.541, -7.549], [-17.25, 6.076, -7.597], [-2.153, 1.475, -7.519], [-4.32, 6.121, -7.558], [-8.658, 0.044, -7.54], [-10.84, 1.511, -7.519], [-13.057, 0.035, -7.537], [-10.797, 3.054, -5.399], [-12.957, 4.581, -5.399], [-6.478, 3.054, -5.399], [-8.638, 4.581, -5.399], [-2.16, 3.054, -5.399], [-4.319, 4.581, -5.399], [-15.116, 3.054, -5.399], [0.0, 4.581, -5.399], [-8.638, 0.0, -3.239], [-10.797, 1.527, -3.239], [-4.319, 0.0, -3.239], [-6.478, 1.527, -3.239], [0.0, 0.0, -3.239], [-2.16, 1.527, -3.239], [-12.957, 0.0, -3.239], [-15.116, 1.527, -3.239], [-6.478, 3.054, -1.08], [-8.638, 4.581, -1.08], [-2.16, 3.054, -1.08], [-4.319, 4.581, -1.08], [-15.116, 3.054, -1.08], [0.0, 4.581, -1.08], [-10.797, 3.054, -1.08], [-12.957, 4.581, -1.08], [-4.319, 0.0, 1.08], [-6.478, 1.527, 1.08], [0.0, 0.0, 1.08], [-2.16, 1.527, 1.08], [-12.957, 0.0, 1.08], [-15.116, 1.527, 1.08], [-8.638, 0.0, 1.08], [-10.797, 1.527, 1.08], [-2.16, 3.054, 3.239], [-4.319, 4.581, 3.239], [-15.116, 3.054, 3.239], [0.0, 4.581, 3.239], [-10.797, 3.054, 3.239], [-12.957, 4.581, 3.239], [-6.478, 3.054, 3.239], [-8.638, 4.581, 3.239], [0.0, 0.0, 5.399], [-2.16, 1.527, 5.399], [-12.957, 0.0, 5.399], [-15.116, 1.527, 5.399], [-8.638, 0.0, 5.399], [-10.797, 1.527, 5.399], [-4.319, 0.0, 5.399], [-6.478, 1.527, 5.399], [-10.899, 3.09, 7.535], [-8.682, 4.566, 7.519], [-6.5, 3.099, 7.539], [-2.162, 3.068, 7.557], [-17.271, 4.531, 7.52], [-15.094, 3.024, 7.595], [-4.332, 4.596, 7.549], [-13.0, 4.64, 7.622], [-8.697, 0.231, 9.451], [-4.4, 0.147, 9.593], [-15.152, 1.338, 9.653], [-10.903, 1.601, 9.716], [-2.155, 1.542, 9.716], [-0.093, 5.964, 9.719], [-6.496, 1.727, 9.815], [-12.945, 5.982, 9.971], [-3.731, 4.924, 11.8], [-6.167, 3.667, 11.838], [-8.421, 5.174, 11.833], [-17.035, 4.575, 11.958], [-10.164, 2.684, 12.036], [-15.583, 2.281, 12.037], [-12.967, 4.344, 12.102], [-2.4, 2.489, 12.184], [-7.731, 1.518, 12.222], [-2.769, 0.217, 13.769], [-16.487, 0.206, 13.775], [-9.656, 0.2, 13.806], [-13.06, 0.156, 13.839], [-6.064, 0.047, 13.833], [-8.075, 3.808, 13.933], [-14.731, 3.99, 13.962], [-4.348, 3.822, 13.941], [-11.375, 3.953, 14.01], [-1.0, 3.963, 14.002], [-7.818, 1.517, 14.65], [-14.761, 1.618, 14.669], [-0.964, 1.59, 14.628], [-11.374, 1.613, 14.689], [-4.484, 1.553, 14.676], [-6.211, 4.486, 15.488], [-16.509, 4.624, 15.547], [-9.632, 4.637, 15.591], [-2.721, 4.619, 15.591], [-13.092, 4.64, 15.621], [-16.532, 0.803, 16.537], [-9.628, 0.81, 16.547], [-2.719, 0.807, 16.52], [-13.072, 0.84, 16.583], [-6.187, 0.748, 16.551], [-7.9, 3.113, 16.601], [-14.825, 3.166, 16.617], [-4.476, 3.12, 16.596], [-0.97, 3.154, 16.604], [-11.349, 3.172, 16.645], [-7.916, 5.475, 17.555], [-11.349, 5.528, 17.58], [-14.8, 5.524, 17.582], [-0.99, 5.513, 17.547], [-4.439, 5.493, 17.55], [-6.18, 2.428, 18.355], [-9.627, 2.442, 18.372], [-13.092, 2.457, 18.383], [-16.543, 2.446, 18.356], [-2.721, 2.439, 18.34], [-6.183, 0.12, 19.347], [-9.632, 0.124, 19.365], [-13.082, 0.121, 19.37], [-16.539, 0.125, 19.343], [-2.713, 0.122, 19.346], [-7.906, 3.879, 19.379], [-11.362, 3.885, 19.381], [-14.823, 3.886, 19.383], [-0.991, 3.882, 19.354], [-4.447, 3.884, 19.362], [-7.909, 1.551, 20.371], [-11.36, 1.554, 20.383], [-14.811, 1.549, 20.376], [-0.993, 1.553, 20.359], [-4.447, 1.55, 20.346], [-6.175, 4.603, 21.156], [-9.634, 4.607, 21.173], [-13.086, 4.605, 21.186], [-16.546, 4.605, 21.161], [-2.722, 4.609, 21.148], [-6.188, 0.834, 22.148], [-9.634, 0.829, 22.178], [-13.088, 0.831, 22.171], [-16.546, 0.827, 22.153], [-2.727, 0.833, 22.149], [-7.906, 3.18, 22.189], [-11.354, 3.177, 22.186], [-14.822, 3.176, 22.185], [-0.995, 3.179, 22.166], [-4.445, 3.177, 22.161], [-7.91, 5.503, 23.174], [-11.364, 5.496, 23.193], [-14.822, 5.484, 23.178], [-0.993, 5.499, 23.158], [-4.458, 5.514, 23.146], [-6.169, 2.475, 23.948], [-9.634, 2.462, 23.985], [-13.082, 2.443, 23.982], [-16.56, 2.425, 23.976], [-2.717, 2.479, 23.95]]}}, {"contact_face": "(110)", "contact_strains_percent": [-0.4, -1.3], "area_angstrom2": 79.1, "formula": "As42In42Pd36Si30", "electron_barrier_eV": -0.26, "hole_barrier_eV": 0.51, "interface_energy_J_per_m2": 0.58, "k_mesh": [4, 2, 1], "largest_force_eV_per_angstrom": 0.042, "relaxation_settled": true, "thickest_mixed_layer_angstrom": 0.4, "contact_atoms": 66, "contact_atoms_over_3.6_angstrom_from_the_semiconductors": 38, "structure_from_the_learned_potential": {"lattice_angstrom": [[0.0, 6.108, 0.0], [-12.957, 0.0, 0.0], [3.995, 0.394, 42.003]], "species": ["Pd", "Pd", "Pd", "Pd", "Si", "Si", "Si", "Si", "Pd", "Pd", "Pd", "Pd", "Si", "Si", "Si", "Pd", "Pd", "In", "Pd", "Pd", "As", "As", "In", "In", "As", "As", "As", "In", "In", "As", "In", "In", "As", "As", "In", "In", "As", "As", "In", "As", "As", "In", "In", "In", "As", "In", "As", "In", "As", "In", "As", "In", "As", "In", "As", "In", "As", "In", "As", "In", "As", "In", "As", "In", "As", "In", "As", "In", "As", "In", "As", "In", "As", "In", "As", "In", "As", "In", "As", "As", "In", "In", "In", "As", "As", "In", "In", "As", "As", "As", "In", "As", "In", "As", "In", "In", "As", "In", "As", "In", "As", "As", "In", "Pd", "Pd", "Pd", "Pd", "Si", "Si", "Si", "Pd", "Pd", "Pd", "Pd", "Si", "Si", "Si", "Si", "Pd", "Pd", "Pd", "Pd", "Si", "Si", "Si", "Si", "Pd", "Pd", "Pd", "Pd", "Si", "Si", "Si", "Si", "Pd", "Pd", "Pd", "Pd", "Si", "Si", "Si", "Si", "Pd", "Pd", "Pd", "Pd", "Si", "Si", "Si", "Si"], "cartesian_positions_angstrom": [[-3.903, 2.85, -18.09], [-10.374, 2.843, -18.11], [-0.746, 5.835, -18.032], [-7.166, 5.923, -18.047], [-7.964, 3.581, -17.588], [-1.55, 3.526, -17.268], [-5.486, 4.432, -17.093], [-11.958, 4.43, -17.053], [-9.549, 5.172, -16.771], [-6.246, 2.153, -16.682], [-12.667, 2.117, -16.607], [-3.188, 5.153, -16.53], [-10.347, 1.34, -16.117], [-3.856, 1.463, -16.001], [-7.916, 0.603, -15.723], [-5.559, 6.002, -15.257], [-8.662, 2.861, -15.287], [-1.267, 0.425, -15.159], [-11.689, 5.72, -15.117], [-2.205, 2.908, -14.893], [-7.898, 4.971, -14.107], [-4.087, 4.407, -14.004], [-11.017, 3.132, -14.007], [-6.113, 2.696, -13.969], [-0.416, 4.389, -13.677], [-2.179, 1.726, -12.223], [-10.869, 1.506, -11.887], [-4.127, 6.089, -11.859], [-8.637, 0.086, -11.803], [-6.383, 1.446, -11.715], [-0.172, 0.076, -11.683], [-2.161, 3.0, -9.83], [-8.648, 4.568, -9.732], [-4.267, 4.584, -9.7], [-10.809, 3.05, -9.712], [-6.442, 3.112, -9.666], [-0.019, 4.556, -9.638], [-2.153, 1.548, -7.599], [-8.64, 6.109, -7.555], [-10.8, 1.522, -7.561], [-6.472, 1.524, -7.555], [-4.294, 6.122, -7.543], [-0.016, 6.121, -7.519], [-10.797, 3.054, -5.399], [0.0, 4.581, -5.399], [-6.478, 3.054, -5.399], [-8.638, 4.581, -5.399], [-2.16, 3.054, -5.399], [-4.319, 4.581, -5.399], [-8.638, 0.0, -3.239], [-10.797, 1.527, -3.239], [-4.319, 0.0, -3.239], [-6.478, 1.527, -3.239], [0.0, 0.0, -3.239], [-2.16, 1.527, -3.239], [-6.478, 3.054, -1.08], [-8.638, 4.581, -1.08], [-2.16, 3.054, -1.08], [-4.319, 4.581, -1.08], [-10.797, 3.054, -1.08], [0.0, 4.581, -1.08], [-4.319, 0.0, 1.08], [-6.478, 1.527, 1.08], [0.0, 0.0, 1.08], [-2.16, 1.527, 1.08], [-8.638, 0.0, 1.08], [-10.797, 1.527, 1.08], [-2.16, 3.054, 3.239], [-4.319, 4.581, 3.239], [-10.797, 3.054, 3.239], [0.0, 4.581, 3.239], [-6.478, 3.054, 3.239], [-8.638, 4.581, 3.239], [0.0, 0.0, 5.399], [-2.16, 1.527, 5.399], [-8.638, 0.0, 5.399], [-10.797, 1.527, 5.399], [-4.319, 0.0, 5.399], [-6.478, 1.527, 5.399], [-12.953, 4.569, 7.542], [-10.776, 3.062, 7.533], [-2.163, 3.063, 7.548], [-6.499, 3.058, 7.549], [-4.329, 4.585, 7.564], [-8.632, 4.596, 7.592], [-4.35, 0.092, 9.655], [-12.949, 6.117, 9.671], [-10.772, 1.481, 9.649], [-2.149, 1.544, 9.737], [-6.524, 1.554, 9.736], [-8.634, 6.054, 9.812], [-12.837, 4.499, 11.772], [-2.174, 3.216, 11.774], [-4.385, 4.643, 11.776], [-10.599, 3.004, 11.763], [-6.607, 3.13, 11.852], [-8.645, 4.734, 12.187], [-12.619, 6.059, 13.856], [-10.449, 1.442, 13.959], [-4.49, 6.002, 14.014], [-6.482, 1.663, 14.119], [-2.725, 2.227, 14.204], [-9.184, 3.911, 15.011], [-8.368, 0.321, 15.135], [-11.689, 3.224, 15.253], [-1.923, 0.148, 15.344], [-5.003, 3.303, 15.338], [-2.645, 4.005, 15.787], [-6.697, 4.92, 16.112], [-0.212, 4.797, 16.232], [-7.375, 2.538, 16.635], [-10.772, 5.568, 16.715], [-0.977, 2.499, 16.82], [-4.307, 5.571, 16.771], [-11.531, 1.779, 17.089], [-5.068, 1.76, 17.179], [-9.009, 0.902, 17.447], [-2.576, 0.908, 17.641], [-3.369, 3.243, 18.125], [-9.804, 3.184, 18.144], [-0.154, 0.19, 18.17], [-6.642, 0.201, 18.19], [-7.459, 3.968, 18.555], [-0.95, 3.988, 18.672], [-4.944, 4.815, 19.084], [-11.365, 4.826, 19.03], [-5.753, 2.518, 19.579], [-12.2, 2.509, 19.585], [-2.528, 5.553, 19.624], [-9.023, 5.557, 19.54], [-3.33, 1.773, 20.079], [-9.819, 1.762, 20.093], [-7.344, 0.924, 20.533], [-0.81, 0.929, 20.544], [-8.132, 3.238, 21.046], [-1.612, 3.247, 21.056], [-4.928, 0.192, 21.023], [-11.372, 0.184, 21.06], [-5.731, 3.99, 21.533], [-12.157, 3.968, 21.566], [-3.208, 4.836, 21.996], [-9.695, 4.806, 22.012], [-4.01, 2.504, 22.443], [-10.475, 2.503, 22.595], [-0.79, 5.569, 22.514], [-7.305, 5.56, 22.507], [-1.6, 1.766, 22.997], [-8.14, 1.758, 23.061], [-5.592, 0.946, 23.396], [-12.053, 0.904, 23.558]]}, "structure_relaxed_in_r2scan": {"lattice_angstrom": [[0.0, 6.108, 0.0], [-12.957, 0.0, 0.0], [4.084, 0.37, 42.094]], "species": ["Pd", "Pd", "Pd", "Pd", "Si", "Si", "Si", "Si", "Pd", "Pd", "Pd", "Pd", "Si", "Si", "Si", "Pd", "Pd", "In", "Pd", "Pd", "As", "As", "In", "In", "As", "As", "As", "In", "In", "As", "In", "In", "As", "As", "In", "In", "As", "As", "In", "As", "As", "In", "In", "In", "As", "In", "As", "In", "As", "In", "As", "In", "As", "In", "As", "In", "As", "In", "As", "In", "As", "In", "As", "In", "As", "In", "As", "In", "As", "In", "As", "In", "As", "In", "As", "In", "As", "In", "As", "As", "In", "In", "In", "As", "As", "In", "In", "As", "As", "As", "In", "As", "In", "As", "In", "In", "As", "In", "As", "In", "As", "As", "In", "Pd", "Pd", "Pd", "Pd", "Si", "Si", "Si", "Pd", "Pd", "Pd", "Pd", "Si", "Si", "Si", "Si", "Pd", "Pd", "Pd", "Pd", "Si", "Si", "Si", "Si", "Pd", "Pd", "Pd", "Pd", "Si", "Si", "Si", "Si", "Pd", "Pd", "Pd", "Pd", "Si", "Si", "Si", "Si", "Pd", "Pd", "Pd", "Pd", "Si", "Si", "Si", "Si"], "cartesian_positions_angstrom": [[-3.903, 2.829, -18.12], [-10.355, 2.84, -18.118], [-0.772, 5.83, -18.125], [-7.171, 5.924, -18.061], [-7.972, 3.567, -17.639], [-1.586, 3.56, -17.265], [-5.476, 4.432, -17.159], [-11.96, 4.454, -17.095], [-9.545, 5.202, -16.777], [-6.227, 2.186, -16.678], [-12.71, 2.154, -16.696], [-3.209, 5.192, -16.542], [-10.391, 1.356, -16.143], [-3.867, 1.498, -15.984], [-7.926, 0.611, -15.731], [-5.598, 5.999, -15.334], [-8.689, 2.865, -15.356], [-1.255, 0.432, -15.244], [-11.698, 5.751, -15.145], [-2.206, 2.923, -14.881], [-7.953, 4.97, -14.109], [-4.084, 4.456, -14.037], [-11.006, 3.084, -13.99], [-6.138, 2.769, -13.991], [-0.355, 4.361, -13.704], [-2.173, 1.711, -12.192], [-10.868, 1.482, -11.858], [-4.147, 6.103, -11.884], [-8.636, 0.064, -11.811], [-6.394, 1.459, -11.747], [-0.164, 0.042, -11.716], [-2.162, 2.995, -9.837], [-8.643, 4.556, -9.722], [-4.267, 4.593, -9.716], [-10.817, 3.039, -9.706], [-6.433, 3.1, -9.686], [-0.023, 4.558, -9.636], [-2.157, 1.549, -7.594], [-8.634, 6.106, -7.563], [-10.797, 1.519, -7.546], [-6.469, 1.526, -7.556], [-4.296, 6.116, -7.553], [-0.015, 6.121, -7.524], [-10.797, 3.054, -5.399], [0.0, 4.581, -5.399], [-6.478, 3.054, -5.399], [-8.638, 4.581, -5.399], [-2.16, 3.054, -5.399], [-4.319, 4.581, -5.399], [-8.638, 0.0, -3.239], [-10.797, 1.527, -3.239], [-4.319, 0.0, -3.239], [-6.478, 1.527, -3.239], [0.0, 0.0, -3.239], [-2.16, 1.527, -3.239], [-6.478, 3.054, -1.08], [-8.638, 4.581, -1.08], [-2.16, 3.054, -1.08], [-4.319, 4.581, -1.08], [-10.797, 3.054, -1.08], [0.0, 4.581, -1.08], [-4.319, 0.0, 1.08], [-6.478, 1.527, 1.08], [0.0, 0.0, 1.08], [-2.16, 1.527, 1.08], [-8.638, 0.0, 1.08], [-10.797, 1.527, 1.08], [-2.16, 3.054, 3.239], [-4.319, 4.581, 3.239], [-10.797, 3.054, 3.239], [0.0, 4.581, 3.239], [-6.478, 3.054, 3.239], [-8.638, 4.581, 3.239], [0.0, 0.0, 5.399], [-2.16, 1.527, 5.399], [-8.638, 0.0, 5.399], [-10.797, 1.527, 5.399], [-4.319, 0.0, 5.399], [-6.478, 1.527, 5.399], [-12.953, 4.585, 7.542], [-10.773, 3.083, 7.522], [-2.16, 3.071, 7.551], [-6.495, 3.067, 7.551], [-4.326, 4.597, 7.564], [-8.627, 4.613, 7.588], [-4.349, 0.106, 9.665], [-12.928, 6.135, 9.679], [-10.758, 1.514, 9.631], [-2.142, 1.555, 9.727], [-6.518, 1.588, 9.742], [-8.622, 6.073, 9.818], [-12.821, 4.516, 11.769], [-2.155, 3.224, 11.782], [-4.362, 4.674, 11.788], [-10.568, 3.044, 11.746], [-6.591, 3.183, 11.866], [-8.63, 4.801, 12.175], [-12.63, 6.064, 13.877], [-10.476, 1.464, 13.905], [-4.512, 6.074, 14.021], [-6.544, 1.702, 14.107], [-2.697, 2.194, 14.171], [-9.258, 3.901, 15.128], [-8.428, 0.305, 15.056], [-11.744, 3.19, 15.257], [-1.922, 0.12, 15.393], [-5.013, 3.285, 15.361], [-2.688, 3.984, 15.766], [-6.727, 4.924, 16.06], [-0.225, 4.762, 16.235], [-7.4, 2.537, 16.603], [-10.801, 5.557, 16.756], [-1.038, 2.492, 16.8], [-4.374, 5.586, 16.735], [-11.588, 1.749, 17.115], [-5.122, 1.742, 17.202], [-9.019, 0.894, 17.389], [-2.619, 0.866, 17.679], [-3.418, 3.223, 18.109], [-9.833, 3.136, 18.176], [-0.229, 0.152, 18.149], [-6.685, 0.153, 18.182], [-7.495, 3.916, 18.572], [-1.003, 3.946, 18.688], [-4.947, 4.812, 19.095], [-11.394, 4.816, 19.043], [-5.756, 2.488, 19.607], [-12.225, 2.48, 19.586], [-2.537, 5.534, 19.702], [-9.057, 5.56, 19.511], [-3.352, 1.765, 20.096], [-9.85, 1.751, 20.136], [-7.324, 0.852, 20.544], [-0.762, 0.874, 20.545], [-8.136, 3.19, 21.037], [-1.592, 3.191, 21.074], [-4.916, 0.14, 21.072], [-11.329, 0.132, 21.113], [-5.742, 3.934, 21.591], [-12.141, 3.9, 21.606], [-3.154, 4.825, 22.046], [-9.617, 4.8, 22.017], [-3.967, 2.486, 22.436], [-10.406, 2.516, 22.649], [-0.753, 5.542, 22.531], [-7.24, 5.54, 22.564], [-1.558, 1.764, 23.057], [-8.073, 1.762, 23.108], [-5.508, 0.914, 23.452], [-11.979, 0.858, 23.584]]}}, {"contact_face": "(100)", "contact_strains_percent": [-0.4, -6.2], "area_angstrom2": 79.1, "formula": "As39In39Pd49Si40", "electron_barrier_eV": -0.62, "hole_barrier_eV": 0.87, "interface_energy_J_per_m2": 0.7, "k_mesh": [4, 2, 1], "largest_force_eV_per_angstrom": 0.058, "relaxation_settled": true, "thickest_mixed_layer_angstrom": 0.0, "contact_atoms": 89, "contact_atoms_over_3.6_angstrom_from_the_semiconductors": 64, "structure_from_the_learned_potential": {"lattice_angstrom": [[0.0, 6.108, 0.0], [-12.957, 0.0, 0.0], [-3.6, -2.67, 44.196]], "species": ["Pd", "Pd", "Pd", "Pd", "Pd", "Pd", "Pd", "Pd", "Si", "Si", "Si", "Si", "Si", "Si", "Si", "Si", "Pd", "Pd", "Pd", "Pd", "Pd", "Pd", "Pd", "Pd", "Pd", "As", "In", "In", "As", "As", "In", "In", "As", "As", "As", "In", "In", "As", "In", "As", "In", "As", "In", "As", "As", "In", "As", "In", "In", "In", "As", "In", "As", "In", "As", "In", "As", "In", "As", "In", "As", "In", "As", "In", "As", "In", "As", "In", "As", "In", "As", "In", "As", "In", "As", "In", "As", "In", "As", "In", "As", "In", "As", "In", "As", "In", "In", "As", "In", "As", "As", "In", "In", "As", "As", "As", "In", "As", "As", "In", "In", "In", "As", "Pd", "Pd", "Pd", "Pd", "Pd", "Pd", "Pd", "Pd", "Si", "Si", "Si", "Si", "Si", "Si", "Si", "Si", "Pd", "Pd", "Pd", "Pd", "Pd", "Pd", "Pd", "Pd", "Si", "Si", "Si", "Si", "Si", "Si", "Si", "Si", "Pd", "Pd", "Pd", "Pd", "Pd", "Pd", "Pd", "Pd", "Si", "Si", "Si", "Si", "Si", "Si", "Si", "Si", "Pd", "Pd", "Pd", "Pd", "Pd", "Pd", "Pd", "Pd", "Si", "Si", "Si", "Si", "Si", "Si", "Si", "Si"], "cartesian_positions_angstrom": [[-2.879, 3.027, -18.969], [-6.148, 3.026, -18.953], [-12.615, 3.018, -18.889], [-4.509, 0.73, -18.907], [-9.364, 3.006, -18.849], [-10.981, 0.68, -18.823], [-1.26, 0.707, -18.841], [-7.77, 0.698, -18.822], [-4.509, 4.591, -17.964], [-1.312, 4.582, -17.853], [-7.719, 4.555, -17.821], [-10.986, 4.466, -17.744], [-12.603, 1.477, -16.93], [-2.91, 1.519, -16.981], [-6.076, 1.521, -16.962], [-9.422, 1.434, -16.838], [-2.967, 3.817, -16.28], [-6.022, 3.801, -16.26], [-12.762, 3.727, -16.19], [-9.249, 3.731, -16.141], [-11.098, 6.066, -16.003], [-4.486, 0.036, -16.058], [-7.651, 0.062, -16.01], [-1.303, 0.121, -15.948], [-9.425, 1.432, -14.359], [-4.468, 4.272, -14.247], [-1.959, 2.426, -14.236], [-7.019, 2.702, -14.064], [-8.757, 5.038, -13.978], [-0.471, 4.765, -13.971], [-11.036, 3.556, -13.95], [-4.325, 5.971, -12.094], [-10.787, 1.645, -11.97], [-2.189, 1.431, -11.85], [-6.396, 1.516, -11.807], [-12.896, 0.064, -11.745], [-8.607, 0.151, -11.582], [-4.31, 4.632, -9.79], [-2.2, 3.075, -9.738], [-0.0, 4.556, -9.692], [-10.801, 3.062, -9.689], [-8.628, 4.538, -9.64], [-6.41, 3.084, -9.662], [-2.157, 1.545, -7.586], [-10.802, 1.514, -7.568], [-4.3, 6.11, -7.562], [-6.464, 1.522, -7.556], [-0.015, 6.115, -7.534], [-8.631, 6.128, -7.512], [-10.797, 3.054, -5.399], [0.0, 4.581, -5.399], [-6.478, 3.054, -5.399], [-8.638, 4.581, -5.399], [-2.16, 3.054, -5.399], [-4.319, 4.581, -5.399], [-8.638, 0.0, -3.239], [-10.797, 1.527, -3.239], [-4.319, 0.0, -3.239], [-6.478, 1.527, -3.239], [0.0, 0.0, -3.239], [-2.16, 1.527, -3.239], [-6.478, 3.054, -1.08], [-8.638, 4.581, -1.08], [-2.16, 3.054, -1.08], [-4.319, 4.581, -1.08], [-10.797, 3.054, -1.08], [0.0, 4.581, -1.08], [-4.319, 0.0, 1.08], [-6.478, 1.527, 1.08], [0.0, 0.0, 1.08], [-2.16, 1.527, 1.08], [-8.638, 0.0, 1.08], [-10.797, 1.527, 1.08], [-2.16, 3.054, 3.239], [-4.319, 4.581, 3.239], [-10.797, 3.054, 3.239], [0.0, 4.581, 3.239], [-6.478, 3.054, 3.239], [-8.638, 4.581, 3.239], [0.0, 0.0, 5.399], [-2.16, 1.527, 5.399], [-8.638, 0.0, 5.399], [-10.797, 1.527, 5.399], [-4.319, 0.0, 5.399], [-6.478, 1.527, 5.399], [-2.146, 3.077, 7.526], [-10.825, 3.076, 7.527], [-8.633, 4.564, 7.552], [-6.485, 3.05, 7.549], [-4.336, 4.565, 7.553], [-0.006, 4.591, 7.589], [-8.607, 0.065, 9.619], [-4.369, 0.063, 9.621], [-2.133, 1.441, 9.63], [-10.842, 1.444, 9.633], [-6.487, 1.618, 9.813], [-0.009, 5.986, 9.829], [-4.09, 4.71, 11.82], [-8.881, 4.72, 11.822], [-10.637, 2.629, 11.919], [-2.328, 2.621, 11.918], [-6.487, 3.204, 11.955], [-0.008, 4.416, 12.021], [-3.287, 0.456, 13.687], [-9.687, 0.455, 13.693], [-6.487, 0.512, 13.802], [-0.011, 0.387, 13.789], [-1.616, 4.203, 14.017], [-11.359, 4.203, 14.02], [-8.062, 4.194, 14.078], [-4.917, 4.196, 14.077], [-11.327, 1.856, 14.678], [-1.651, 1.856, 14.679], [-4.856, 1.891, 14.728], [-8.116, 1.891, 14.73], [-9.74, 4.956, 15.617], [-3.24, 4.957, 15.612], [-0.012, 4.927, 15.65], [-6.49, 4.981, 15.686], [-9.726, 1.083, 16.612], [-3.257, 1.082, 16.611], [-0.013, 1.084, 16.615], [-6.489, 1.113, 16.686], [-11.336, 3.393, 16.693], [-1.651, 3.392, 16.692], [-8.132, 3.414, 16.726], [-4.85, 3.414, 16.724], [-11.35, 5.711, 17.658], [-1.634, 5.71, 17.656], [-4.864, 5.72, 17.676], [-8.116, 5.722, 17.677], [-9.739, 2.648, 18.525], [-0.016, 2.644, 18.504], [-3.243, 2.644, 18.525], [-6.488, 2.666, 18.55], [-9.746, 0.374, 19.539], [-0.018, 0.371, 19.53], [-3.233, 0.374, 19.542], [-6.486, 0.374, 19.552], [-11.363, 4.156, 19.549], [-1.622, 4.155, 19.551], [-4.854, 4.162, 19.562], [-8.119, 4.163, 19.562], [-11.369, 1.88, 20.549], [-1.622, 1.883, 20.558], [-4.851, 1.876, 20.552], [-8.12, 1.874, 20.549], [-9.756, 4.923, 21.429], [-0.024, 4.933, 21.435], [-3.226, 4.929, 21.438], [-6.48, 4.918, 21.428], [-9.758, 1.102, 22.412], [-0.022, 1.097, 22.441], [-3.228, 1.1, 22.435], [-6.477, 1.105, 22.402], [-11.374, 3.421, 22.452], [-1.624, 3.421, 22.469], [-4.847, 3.423, 22.441], [-8.12, 3.422, 22.429], [-11.374, 5.691, 23.471], [-1.623, 5.693, 23.498], [-4.853, 5.699, 23.447], [-8.117, 5.717, 23.414], [-9.757, 2.676, 24.294], [-0.018, 2.626, 24.36], [-3.236, 2.642, 24.345], [-6.474, 2.674, 24.276]]}, "structure_relaxed_in_r2scan": {"lattice_angstrom": [[0.0, 6.108, 0.0], [-12.957, 0.0, 0.0], [-3.591, -2.672, 44.23]], "species": ["Pd", "Pd", "Pd", "Pd", "Pd", "Pd", "Pd", "Pd", "Si", "Si", "Si", "Si", "Si", "Si", "Si", "Si", "Pd", "Pd", "Pd", "Pd", "Pd", "Pd", "Pd", "Pd", "Pd", "As", "In", "In", "As", "As", "In", "In", "As", "As", "As", "In", "In", "As", "In", "As", "In", "As", "In", "As", "As", "In", "As", "In", "In", "In", "As", "In", "As", "In", "As", "In", "As", "In", "As", "In", "As", "In", "As", "In", "As", "In", "As", "In", "As", "In", "As", "In", "As", "In", "As", "In", "As", "In", "As", "In", "As", "In", "As", "In", "As", "In", "In", "As", "In", "As", "As", "In", "In", "As", "As", "As", "In", "As", "As", "In", "In", "In", "As", "Pd", "Pd", "Pd", "Pd", "Pd", "Pd", "Pd", "Pd", "Si", "Si", "Si", "Si", "Si", "Si", "Si", "Si", "Pd", "Pd", "Pd", "Pd", "Pd", "Pd", "Pd", "Pd", "Si", "Si", "Si", "Si", "Si", "Si", "Si", "Si", "Pd", "Pd", "Pd", "Pd", "Pd", "Pd", "Pd", "Pd", "Si", "Si", "Si", "Si", "Si", "Si", "Si", "Si", "Pd", "Pd", "Pd", "Pd", "Pd", "Pd", "Pd", "Pd", "Si", "Si", "Si", "Si", "Si", "Si", "Si", "Si"], "cartesian_positions_angstrom": [[-2.936, 3.045, -18.952], [-6.114, 3.051, -18.961], [-12.577, 3.019, -18.884], [-4.532, 0.703, -18.89], [-9.418, 3.0, -18.872], [-11.011, 0.634, -18.813], [-1.26, 0.709, -18.799], [-7.763, 0.705, -18.806], [-4.52, 4.594, -17.893], [-1.31, 4.554, -17.856], [-7.756, 4.557, -17.851], [-10.982, 4.441, -17.717], [-12.611, 1.47, -16.9], [-2.947, 1.521, -16.963], [-6.087, 1.529, -16.947], [-9.448, 1.437, -16.851], [-2.951, 3.804, -16.242], [-6.103, 3.803, -16.26], [-12.77, 3.708, -16.154], [-9.214, 3.686, -16.135], [-11.098, 6.053, -16.015], [-4.516, 0.034, -16.024], [-7.682, 0.075, -16.012], [-1.331, 0.1, -15.958], [-9.485, 1.437, -14.365], [-4.496, 4.267, -14.252], [-1.833, 2.311, -14.307], [-7.1, 2.7, -14.084], [-8.821, 5.068, -13.978], [-0.547, 4.758, -13.965], [-11.058, 3.59, -13.958], [-4.305, 5.97, -12.162], [-10.791, 1.648, -11.98], [-2.154, 1.429, -11.862], [-6.377, 1.542, -11.824], [-12.87, 0.028, -11.766], [-8.588, 0.176, -11.612], [-4.287, 4.658, -9.797], [-2.185, 3.076, -9.776], [0.018, 4.554, -9.679], [-10.772, 3.061, -9.718], [-8.605, 4.555, -9.648], [-6.385, 3.097, -9.691], [-2.149, 1.557, -7.587], [-10.79, 1.522, -7.564], [-4.29, 6.113, -7.573], [-6.452, 1.533, -7.557], [-0.004, 6.118, -7.546], [-8.62, 6.127, -7.527], [-10.797, 3.054, -5.399], [0.0, 4.581, -5.399], [-6.478, 3.054, -5.399], [-8.638, 4.581, -5.399], [-2.16, 3.054, -5.399], [-4.319, 4.581, -5.399], [-8.638, 0.0, -3.239], [-10.797, 1.527, -3.239], [-4.319, 0.0, -3.239], [-6.478, 1.527, -3.239], [0.0, 0.0, -3.239], [-2.16, 1.527, -3.239], [-6.478, 3.054, -1.08], [-8.638, 4.581, -1.08], [-2.16, 3.054, -1.08], [-4.319, 4.581, -1.08], [-10.797, 3.054, -1.08], [0.0, 4.581, -1.08], [-4.319, 0.0, 1.08], [-6.478, 1.527, 1.08], [0.0, 0.0, 1.08], [-2.16, 1.527, 1.08], [-8.638, 0.0, 1.08], [-10.797, 1.527, 1.08], [-2.16, 3.054, 3.239], [-4.319, 4.581, 3.239], [-10.797, 3.054, 3.239], [0.0, 4.581, 3.239], [-6.478, 3.054, 3.239], [-8.638, 4.581, 3.239], [0.0, 0.0, 5.399], [-2.16, 1.527, 5.399], [-8.638, 0.0, 5.399], [-10.797, 1.527, 5.399], [-4.319, 0.0, 5.399], [-6.478, 1.527, 5.399], [-2.125, 3.082, 7.544], [-10.832, 3.078, 7.547], [-8.636, 4.569, 7.536], [-6.478, 3.06, 7.558], [-4.322, 4.57, 7.534], [0.001, 4.62, 7.59], [-8.577, 0.062, 9.621], [-4.378, 0.059, 9.624], [-2.131, 1.455, 9.618], [-10.822, 1.463, 9.631], [-6.478, 1.665, 9.821], [0.003, 5.996, 9.888], [-3.986, 4.8, 11.829], [-8.975, 4.829, 11.843], [-10.49, 2.55, 11.981], [-2.444, 2.546, 11.962], [-6.486, 2.929, 12.198], [-0.008, 4.416, 12.052], [-3.232, 0.445, 13.691], [-9.75, 0.444, 13.708], [-6.495, 0.525, 13.773], [-0.015, 0.363, 13.765], [-1.663, 4.182, 13.999], [-11.322, 4.179, 14.002], [-8.129, 4.187, 14.042], [-4.853, 4.195, 14.03], [-11.383, 1.859, 14.697], [-1.607, 1.86, 14.69], [-4.84, 1.879, 14.68], [-8.142, 1.876, 14.695], [-9.748, 4.93, 15.665], [-3.244, 4.934, 15.656], [-0.015, 4.916, 15.606], [-6.485, 4.963, 15.62], [-9.723, 1.083, 16.573], [-3.269, 1.082, 16.56], [-0.018, 1.04, 16.628], [-6.486, 1.062, 16.649], [-11.392, 3.399, 16.708], [-1.605, 3.404, 16.7], [-8.07, 3.418, 16.704], [-4.906, 3.414, 16.696], [-11.332, 5.723, 17.717], [-1.666, 5.723, 17.715], [-4.857, 5.727, 17.726], [-8.121, 5.73, 17.717], [-9.731, 2.631, 18.478], [-0.022, 2.646, 18.512], [-3.257, 2.627, 18.475], [-6.484, 2.663, 18.526], [-9.74, 0.376, 19.564], [-0.028, 0.366, 19.549], [-3.235, 0.378, 19.578], [-6.494, 0.376, 19.562], [-11.339, 4.12, 19.583], [-1.658, 4.119, 19.584], [-4.834, 4.13, 19.595], [-8.143, 4.127, 19.575], [-11.367, 1.851, 20.577], [-1.627, 1.856, 20.605], [-4.862, 1.855, 20.58], [-8.119, 1.849, 20.597], [-9.74, 4.896, 21.433], [-0.026, 4.91, 21.417], [-3.241, 4.906, 21.454], [-6.489, 4.898, 21.406], [-9.776, 1.075, 22.425], [-0.008, 1.07, 22.428], [-3.256, 1.073, 22.442], [-6.458, 1.072, 22.418], [-11.384, 3.432, 22.454], [-1.615, 3.428, 22.482], [-4.873, 3.43, 22.455], [-8.103, 3.42, 22.452], [-11.377, 5.693, 23.54], [-1.626, 5.693, 23.539], [-4.857, 5.696, 23.538], [-8.116, 5.718, 23.46], [-9.769, 2.69, 24.273], [-0.013, 2.638, 24.337], [-3.26, 2.651, 24.32], [-6.459, 2.687, 24.28]]}}, {"contact_face": "(010)", "contact_strains_percent": [3.2, -0.4], "area_angstrom2": 105.5, "formula": "As48In48Pd48Si43", "electron_barrier_eV": -0.35, "hole_barrier_eV": 0.6, "interface_energy_J_per_m2": 0.74, "rough_electron_barriers_at_the_semiconductors_upper_and_lower_faces_from_the_field_in_its_middle_eV": [-0.15, -0.54], "k_mesh": [4, 2, 1], "largest_force_eV_per_angstrom": 0.085, "relaxation_settled": true, "thickest_mixed_layer_angstrom": 0.0, "contact_atoms": 91, "contact_atoms_over_3.6_angstrom_from_the_semiconductors": 63, "structure_from_the_learned_potential": {"lattice_angstrom": [[0.0, 6.108, 0.0], [-17.276, 0.0, 0.0], [-6.786, -0.385, 39.002]], "species": ["Pd", "Pd", "Pd", "Si", "Si", "Si", "Si", "Si", "Pd", "Si", "Pd", "Pd", "Pd", "Pd", "Pd", "Pd", "Pd", "Pd", "Si", "Si", "Si", "Si", "Si", "In", "As", "As", "In", "As", "In", "As", "In", "As", "In", "As", "In", "In", "As", "In", "As", "As", "As", "As", "In", "In", "As", "In", "In", "In", "As", "In", "As", "In", "As", "In", "As", "In", "As", "In", "As", "In", "As", "In", "As", "In", "As", "In", "As", "In", "As", "In", "As", "In", "As", "In", "As", "In", "As", "In", "As", "In", "As", "In", "As", "In", "As", "In", "As", "In", "As", "In", "As", "In", "As", "In", "As", "In", "As", "As", "In", "As", "In", "In", "As", "As", "In", "In", "In", "As", "In", "As", "As", "As", "As", "In", "In", "In", "As", "In", "As", "Pd", "Pd", "Si", "Pd", "Si", "Pd", "Pd", "Pd", "Si", "Si", "Si", "Si", "Si", "Si", "Pd", "Pd", "Pd", "Pd", "Pd", "Pd", "Si", "Si", "Si", "Pd", "Pd", "Pd", "Pd", "Pd", "Pd", "Si", "Si", "Si", "Pd", "Pd", "Pd", "Si", "Si", "Si", "Si", "Si", "Si", "Pd", "Pd", "Pd", "Si", "Si", "Si", "Pd", "Pd", "Pd", "Pd", "Pd", "Pd", "Si", "Si", "Si", "Pd", "Pd", "Pd", "Si", "Si", "Si", "Si", "Si", "Si", "Pd", "Pd", "Pd"], "cartesian_positions_angstrom": [[-15.872, 2.071, -15.655], [-1.533, 1.376, -15.686], [-7.252, 1.335, -15.696], [-3.326, 5.864, -15.57], [-9.149, 5.882, -15.537], [-6.267, 3.595, -15.542], [-11.973, 3.597, -15.452], [-14.986, 5.904, -15.46], [-10.098, 2.033, -15.544], [-0.528, 3.61, -15.449], [-13.054, 1.378, -15.488], [-4.379, 2.002, -15.483], [-7.359, 5.137, -14.1], [-4.492, 4.411, -14.082], [-13.176, 5.07, -14.062], [-16.068, 4.383, -14.027], [-10.147, 4.403, -13.971], [-1.662, 5.095, -13.96], [-11.286, 0.535, -13.938], [-2.577, 2.852, -13.923], [-14.238, 2.869, -13.885], [-8.213, 2.863, -13.916], [-5.547, 0.628, -13.846], [-17.01, 0.037, -12.234], [-7.01, 1.63, -12.18], [-1.959, 1.607, -11.974], [-3.772, 5.826, -11.936], [-14.964, 1.742, -11.882], [-8.919, 5.799, -11.863], [-10.865, 1.481, -11.777], [-13.046, 6.06, -11.554], [0.006, 4.766, -9.849], [-6.472, 2.989, -9.832], [-4.299, 4.52, -9.744], [-2.054, 3.106, -9.71], [-15.224, 3.14, -9.65], [-8.616, 4.502, -9.643], [-10.821, 3.092, -9.609], [-13.004, 4.514, -9.512], [-6.443, 1.527, -7.624], [-2.147, 1.534, -7.591], [-15.161, 1.54, -7.563], [-4.299, 6.097, -7.564], [-0.011, 6.095, -7.553], [-10.78, 1.487, -7.541], [-8.597, 6.116, -7.525], [-12.986, 0.065, -7.468], [-10.797, 3.054, -5.399], [-12.957, 4.581, -5.399], [-6.478, 3.054, -5.399], [-8.638, 4.581, -5.399], [-2.16, 3.054, -5.399], [-4.319, 4.581, -5.399], [-15.116, 3.054, -5.399], [0.0, 4.581, -5.399], [-8.638, 0.0, -3.239], [-10.797, 1.527, -3.239], [-4.319, 0.0, -3.239], [-6.478, 1.527, -3.239], [0.0, 0.0, -3.239], [-2.16, 1.527, -3.239], [-12.957, 0.0, -3.239], [-15.116, 1.527, -3.239], [-6.478, 3.054, -1.08], [-8.638, 4.581, -1.08], [-2.16, 3.054, -1.08], [-4.319, 4.581, -1.08], [-15.116, 3.054, -1.08], [0.0, 4.581, -1.08], [-10.797, 3.054, -1.08], [-12.957, 4.581, -1.08], [-4.319, 0.0, 1.08], [-6.478, 1.527, 1.08], [0.0, 0.0, 1.08], [-2.16, 1.527, 1.08], [-12.957, 0.0, 1.08], [-15.116, 1.527, 1.08], [-8.638, 0.0, 1.08], [-10.797, 1.527, 1.08], [-2.16, 3.054, 3.239], [-4.319, 4.581, 3.239], [-15.116, 3.054, 3.239], [0.0, 4.581, 3.239], [-10.797, 3.054, 3.239], [-12.957, 4.581, 3.239], [-6.478, 3.054, 3.239], [-8.638, 4.581, 3.239], [0.0, 0.0, 5.399], [-2.16, 1.527, 5.399], [-12.957, 0.0, 5.399], [-15.116, 1.527, 5.399], [-8.638, 0.0, 5.399], [-10.797, 1.527, 5.399], [-4.319, 0.0, 5.399], [-6.478, 1.527, 5.399], [-15.105, 3.096, 7.505], [-0.025, 4.537, 7.529], [-12.911, 4.563, 7.534], [-6.501, 3.094, 7.536], [-4.314, 4.573, 7.561], [-2.182, 3.003, 7.582], [-10.769, 3.028, 7.582], [-8.664, 4.623, 7.608], [-15.073, 1.458, 9.563], [-12.885, 0.02, 9.639], [-17.228, 6.048, 9.671], [-4.359, 6.096, 9.723], [-6.504, 1.551, 9.685], [-8.695, 0.094, 9.755], [-2.13, 1.445, 9.761], [-10.828, 1.694, 9.892], [-4.434, 4.253, 11.731], [-17.028, 4.309, 11.79], [-14.756, 2.794, 11.78], [-6.945, 2.948, 11.904], [-2.073, 2.907, 11.992], [-13.126, 4.928, 11.989], [-10.875, 3.489, 12.024], [-8.658, 4.949, 12.136], [-16.952, 1.725, 13.541], [-14.118, 0.746, 13.508], [-16.153, 5.567, 13.587], [-8.137, 0.974, 13.444], [-4.317, 5.57, 13.644], [-5.219, 1.699, 13.607], [-2.46, 0.96, 13.728], [-10.999, 1.338, 13.64], [-15.098, 2.381, 14.991], [-6.481, 0.236, 14.954], [-9.298, 2.434, 14.888], [-0.713, 0.215, 15.135], [-3.536, 2.495, 15.154], [-12.334, 0.065, 15.058], [-8.386, 4.702, 15.015], [-14.256, 4.664, 15.205], [-2.635, 4.764, 15.321], [-5.431, 4.083, 15.278], [-11.269, 3.939, 15.121], [-16.988, 4.026, 15.321], [-13.032, 3.219, 16.671], [-1.534, 3.242, 16.809], [-7.36, 3.292, 16.646], [-14.05, 0.94, 16.756], [-2.543, 0.996, 16.91], [-8.309, 0.95, 16.68], [-16.93, 1.642, 16.835], [-5.464, 1.674, 16.757], [-11.165, 1.59, 16.704], [-15.922, 5.496, 16.848], [-4.424, 5.544, 16.858], [-10.144, 5.408, 16.603], [-14.046, 4.706, 18.42], [-2.574, 4.727, 18.483], [-8.34, 4.716, 18.42], [-15.049, 2.409, 18.444], [-3.593, 2.449, 18.507], [-9.311, 2.393, 18.356], [-12.171, 0.165, 18.38], [-0.685, 0.181, 18.494], [-6.489, 0.212, 18.418], [-11.182, 3.969, 18.359], [-16.945, 3.991, 18.476], [-5.477, 4.008, 18.434], [-13.033, 3.226, 20.072], [-1.574, 3.257, 20.172], [-7.324, 3.244, 20.092], [-14.042, 0.922, 20.116], [-2.569, 0.93, 20.165], [-8.325, 0.933, 20.097], [-16.956, 1.673, 20.143], [-5.454, 1.672, 20.114], [-11.173, 1.656, 20.061], [-15.938, 5.479, 20.128], [-4.456, 5.48, 20.127], [-10.197, 5.442, 20.073], [-14.056, 4.69, 21.737], [-2.586, 4.708, 21.898], [-8.321, 4.696, 21.782], [-15.078, 2.44, 21.726], [-3.596, 2.429, 21.804], [-9.342, 2.428, 21.725], [-12.157, 0.182, 21.763], [-0.708, 0.192, 21.809], [-6.464, 0.192, 21.819], [-11.198, 3.975, 21.789], [-16.96, 4.004, 21.798], [-5.467, 4.029, 21.755]]}, "structure_relaxed_in_r2scan": {"lattice_angstrom": [[0.0, 6.108, 0.0], [-17.276, 0.0, 0.0], [-6.787, -0.365, 39.051]], "species": ["Pd", "Pd", "Pd", "Si", "Si", "Si", "Si", "Si", "Pd", "Si", "Pd", "Pd", "Pd", "Pd", "Pd", "Pd", "Pd", "Pd", "Si", "Si", "Si", "Si", "Si", "In", "As", "As", "In", "As", "In", "As", "In", "As", "In", "As", "In", "In", "As", "In", "As", "As", "As", "As", "In", "In", "As", "In", "In", "In", "As", "In", "As", "In", "As", "In", "As", "In", "As", "In", "As", "In", "As", "In", "As", "In", "As", "In", "As", "In", "As", "In", "As", "In", "As", "In", "As", "In", "As", "In", "As", "In", "As", "In", "As", "In", "As", "In", "As", "In", "As", "In", "As", "In", "As", "In", "As", "In", "As", "As", "In", "As", "In", "In", "As", "As", "In", "In", "In", "As", "In", "As", "As", "As", "As", "In", "In", "In", "As", "In", "As", "Pd", "Pd", "Si", "Pd", "Si", "Pd", "Pd", "Pd", "Si", "Si", "Si", "Si", "Si", "Si", "Pd", "Pd", "Pd", "Pd", "Pd", "Pd", "Si", "Si", "Si", "Pd", "Pd", "Pd", "Pd", "Pd", "Pd", "Si", "Si", "Si", "Pd", "Pd", "Pd", "Si", "Si", "Si", "Si", "Si", "Si", "Pd", "Pd", "Pd", "Si", "Si", "Si", "Pd", "Pd", "Pd", "Pd", "Pd", "Pd", "Si", "Si", "Si", "Pd", "Pd", "Pd", "Si", "Si", "Si", "Si", "Si", "Si", "Pd", "Pd", "Pd"], "cartesian_positions_angstrom": [[-15.863, 2.054, -15.642], [-1.563, 1.36, -15.697], [-7.247, 1.322, -15.708], [-3.36, 5.852, -15.6], [-9.127, 5.879, -15.554], [-6.243, 3.568, -15.541], [-11.939, 3.57, -15.435], [-14.955, 5.904, -15.475], [-10.071, 2.009, -15.544], [-0.517, 3.541, -15.443], [-13.056, 1.388, -15.484], [-4.379, 1.982, -15.433], [-7.365, 5.09, -14.116], [-4.49, 4.448, -14.062], [-13.15, 5.055, -14.084], [-16.063, 4.405, -14.065], [-10.126, 4.423, -13.993], [-1.669, 5.061, -14.029], [-11.281, 0.548, -13.926], [-2.596, 2.832, -13.912], [-14.244, 2.874, -13.878], [-8.204, 2.84, -13.926], [-5.616, 0.623, -13.855], [-17.03, 0.056, -12.31], [-7.015, 1.651, -12.159], [-1.959, 1.648, -11.949], [-3.707, 5.82, -11.939], [-14.995, 1.759, -11.868], [-8.874, 5.799, -11.877], [-10.92, 1.349, -11.688], [-13.129, 6.012, -11.586], [0.02, 4.798, -9.859], [-6.464, 2.989, -9.844], [-4.295, 4.545, -9.73], [-2.039, 3.137, -9.706], [-15.237, 3.133, -9.646], [-8.604, 4.51, -9.632], [-10.803, 3.088, -9.672], [-13.011, 4.494, -9.511], [-6.449, 1.539, -7.606], [-2.14, 1.549, -7.582], [-15.158, 1.534, -7.549], [-4.299, 6.113, -7.566], [-0.011, 6.091, -7.565], [-10.78, 1.517, -7.55], [-8.608, 6.122, -7.54], [-12.968, 0.059, -7.497], [-10.797, 3.054, -5.399], [-12.957, 4.581, -5.399], [-6.478, 3.054, -5.399], [-8.638, 4.581, -5.399], [-2.16, 3.054, -5.399], [-4.319, 4.581, -5.399], [-15.116, 3.054, -5.399], [0.0, 4.581, -5.399], [-8.638, 0.0, -3.239], [-10.797, 1.527, -3.239], [-4.319, 0.0, -3.239], [-6.478, 1.527, -3.239], [0.0, 0.0, -3.239], [-2.16, 1.527, -3.239], [-12.957, 0.0, -3.239], [-15.116, 1.527, -3.239], [-6.478, 3.054, -1.08], [-8.638, 4.581, -1.08], [-2.16, 3.054, -1.08], [-4.319, 4.581, -1.08], [-15.116, 3.054, -1.08], [0.0, 4.581, -1.08], [-10.797, 3.054, -1.08], [-12.957, 4.581, -1.08], [-4.319, 0.0, 1.08], [-6.478, 1.527, 1.08], [0.0, 0.0, 1.08], [-2.16, 1.527, 1.08], [-12.957, 0.0, 1.08], [-15.116, 1.527, 1.08], [-8.638, 0.0, 1.08], [-10.797, 1.527, 1.08], [-2.16, 3.054, 3.239], [-4.319, 4.581, 3.239], [-15.116, 3.054, 3.239], [0.0, 4.581, 3.239], [-10.797, 3.054, 3.239], [-12.957, 4.581, 3.239], [-6.478, 3.054, 3.239], [-8.638, 4.581, 3.239], [0.0, 0.0, 5.399], [-2.16, 1.527, 5.399], [-12.957, 0.0, 5.399], [-15.116, 1.527, 5.399], [-8.638, 0.0, 5.399], [-10.797, 1.527, 5.399], [-4.319, 0.0, 5.399], [-6.478, 1.527, 5.399], [-15.112, 3.087, 7.528], [-0.032, 4.538, 7.531], [-12.926, 4.568, 7.522], [-6.502, 3.094, 7.544], [-4.311, 4.57, 7.553], [-2.18, 2.989, 7.602], [-10.779, 3.038, 7.58], [-8.666, 4.626, 7.583], [-15.085, 1.446, 9.567], [-12.883, 0.015, 9.651], [-17.235, 6.029, 9.704], [-4.39, 6.085, 9.73], [-6.513, 1.565, 9.671], [-8.712, 0.116, 9.735], [-2.15, 1.431, 9.765], [-10.847, 1.718, 9.859], [-4.455, 4.25, 11.755], [-17.024, 4.253, 11.795], [-14.74, 2.759, 11.814], [-6.993, 2.934, 11.937], [-2.105, 2.89, 12.027], [-13.109, 4.888, 11.971], [-10.852, 3.44, 12.077], [-8.676, 4.968, 12.06], [-16.949, 1.726, 13.555], [-14.092, 0.722, 13.536], [-16.148, 5.588, 13.528], [-8.125, 0.959, 13.42], [-4.329, 5.611, 13.63], [-5.187, 1.757, 13.602], [-2.46, 0.995, 13.789], [-10.921, 1.323, 13.717], [-15.057, 2.38, 14.981], [-6.476, 0.258, 14.919], [-9.193, 2.504, 14.815], [-0.713, 0.169, 15.118], [-3.538, 2.524, 15.192], [-12.322, 0.031, 15.063], [-8.342, 4.737, 15.045], [-14.25, 4.633, 15.198], [-2.646, 4.771, 15.321], [-5.423, 4.122, 15.278], [-11.238, 3.919, 15.125], [-16.976, 4.038, 15.276], [-13.004, 3.196, 16.643], [-1.505, 3.235, 16.761], [-7.34, 3.287, 16.634], [-14.062, 0.928, 16.745], [-2.533, 1.016, 16.927], [-8.288, 0.994, 16.643], [-16.912, 1.627, 16.772], [-5.436, 1.681, 16.736], [-11.15, 1.556, 16.739], [-15.911, 5.473, 16.823], [-4.413, 5.56, 16.864], [-10.118, 5.421, 16.568], [-14.064, 4.668, 18.398], [-2.572, 4.708, 18.442], [-8.344, 4.696, 18.406], [-15.092, 2.382, 18.431], [-3.638, 2.446, 18.509], [-9.321, 2.372, 18.357], [-12.211, 0.152, 18.353], [-0.7, 0.216, 18.487], [-6.54, 0.26, 18.416], [-11.188, 3.991, 18.337], [-16.972, 4.005, 18.475], [-5.489, 4.047, 18.445], [-12.995, 3.254, 20.076], [-1.543, 3.312, 20.197], [-7.31, 3.285, 20.133], [-14.035, 0.949, 20.11], [-2.575, 0.963, 20.159], [-8.322, 0.954, 20.159], [-16.961, 1.647, 20.186], [-5.458, 1.663, 20.161], [-11.172, 1.624, 20.011], [-15.896, 5.45, 20.138], [-4.411, 5.464, 20.144], [-10.164, 5.403, 20.1], [-14.08, 4.668, 21.762], [-2.605, 4.701, 21.971], [-8.315, 4.658, 21.886], [-15.088, 2.426, 21.745], [-3.609, 2.422, 21.837], [-9.406, 2.413, 21.765], [-12.166, 0.21, 21.784], [-0.748, 0.216, 21.863], [-6.489, 0.208, 21.886], [-11.237, 3.98, 21.842], [-16.971, 4.037, 21.835], [-5.462, 4.061, 21.788]]}}], "notes_on_the_results": {"notes": ["at electron barriers under 0.11 eV the Fermi level is inside r²SCAN's own conduction band, whose electrons may hold the barrier up", "the search could add or remove atoms at the chemical potentials given, as if from a reservoir, and the interface energy includes what that gained; had the two crystals been their only source, with pure elements left over, the same cells would give 1.04 J/m², or less if those elements reacted in turn"]}, "run_times": ["structure search with the learned potential PET-MAD, 6 runs (148 to 208 atoms): 867 to 1,237 s each on 16 vCPUs (AMD EPYC).", "r²SCAN relaxation in our DFT code, 2 runs (187 to 208 atoms): 181 to 306 s each on 60 vCPUs (Intel Xeon).", "r²SCAN single point in our DFT code (208 atoms): 389 s on 60 vCPUs (AMD EPYC).", "r²SCAN relaxation in our DFT code, 2 runs (150 to 167 atoms): 284 to 483 s each on 16 vCPUs (AMD EPYC).", "r²SCAN single point in our DFT code, 2 runs (150 to 167 atoms): 182 to 228 s each on 16 vCPUs (AMD EPYC).", "r²SCAN single point in our DFT code (187 atoms): 142 s on 60 vCPUs (AMD EPYC)."]}